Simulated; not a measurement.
{"formula": "Mg2FeRh3", "space_group": "P4/mmm", "property": "magnetocrystalline anisotropy and orbital moments", "method": {"name": "r²SCAN with spin–orbit coupling, in the projected form, by second variation, summed by tetrahedra", "program": "dft", "known_error": "On 20 ferromagnetic metals in our tests, given their measured structures and orders, it had the measured easy direction for 16 and the anisotropy constant within a factor of two for 10, but another order can reverse its sign. r²SCAN has no unique form for spins that can tilt. On 60 random magnets with small cells, in the DFT code but with smearing, older PAW data and coarser k-meshes, the spin–orbit part in its multicollinear form, which we trust less, differed from the projected form's by a median of 21%, and had the other sign for 6. In the projected form, second variation came within 10% of self-consistent runs for 56 of the 58 of those that had both."}, "notes": ["In the calculated order, spins are parallel out to 8.64 Å, and opposed in 1/3 of the Fe–Fe pairs at 9.17 Å and in half at 9.66 Å. The real crystal's pattern can be another.", "The anisotropy is for 0 K, and includes the dipolar energy. We haven't tested the orbital moments against measurements.", "An element's sites are numbered as they come in the structure.", "The remaining notes are on the crystal's structure and ground state.", "r²SCAN puts the magnetic metals Cr, Fe and Co too low in energy beside many of their compounds, so one that has been made can seem unstable, most of all where that element is among its competing phases.", "r²SCAN can give a metal moments that are too large, or that the real one lacks, and can choose the wrong order."], "structure": {"cell": {"a": 3.056, "c": 9.166}, "sites": [["Mg", "2g", 0, 0, 0.3322], ["Fe", "1a", 0, 0, 0], ["Rh", "1d", 0.5, 0.5, 0.5], ["Rh", "2h", 0.5, 0.5, 0.1548]], "relaxed_in": "r²SCAN", "starting_structure": "a calculated one from the Alexandria database"}, "values": {"anisotropy_constant_MJ_per_m3": -0.65, "anisotropy_energy_meV_per_magnetic_atom": -0.35, "easy_plane_at_right_angles_to": "c", "direction_is_clear_of_the_k_point_error": true, "orbital_moments_μB": {"spins along c": {"Fe": 0.057, "Rh2": 0.048}, "spins along a": {"Fe": 0.058, "Rh2": 0.046}}}, "ground_state": {"method": "r²SCAN", "program": "dft", "energy_above_hull_meV_per_atom": 1, "magnetic_order": "antiferromagnetic"}, "notes_on_the_results": {"notes": ["Spin–orbit coupling is added to the collinear state by second variation. In r²SCAN the spin moments within atomic spheres are Fe ±3.46, Rh2 ±0.69 μB. The magnetic atoms are taken to be those of Fe.", "The spins lie in the plane at right angles to c. Along c they cost 0.349 meV per magnetic atom more, so K = −0.65 MJ/m³, to within about 0.01 from the k-points and how they are summed.", "In meV per magnetic atom, the energy along a less that along c is made of −0.148 from spin–orbit coupling in second variation with smearing, +0.009 from removing the smearing and −0.211 from the dipolar fields between the atoms (without a sample's shape). Half the change in each element's spin–orbit energy is Mg −0.001, Fe +0.008, Rh −0.133. That splits what two elements cause together equally between them, and would add up to the first part if second order were exact.", "Orbital moments are means over a site's atoms, projected on orthogonalised (Löwdin) atomic orbitals, in second variation, and positive where parallel to the atom's spin.", "The dipolar part is summed over the spin density of the run without spin–orbit coupling. It leaves out each atom's field on itself, taking an atom to be all the points that lie nearest to it. With touching spheres as the atoms, it would be −0.210 meV per magnetic atom, in place of −0.211.", "In its projected form, r²SCAN sees the spin density only along the direction that is being tested, so a tilt of the spins away from that direction has no exchange field.", "The finest k-mesh has 1,936 points. The directions' energies are summed on it by tetrahedra, which have no smearing but converge more slowly with the k-mesh. The density, the spin and orbital moments and the elements' shares have a Gaussian smearing of 0.1 eV. The PAW data and the cutoff, of 561 eV, are the defaults of the DFT code."]}, "run_times": {"this_property": ["r²SCAN single point (12 atoms, 242 k-points, spin-polarised): 21 s on 4 vCPUs (Intel Xeon).", "NumPy and SciPy, dipolar sum over the spin density: 5 s on 4 vCPUs (Intel Xeon).", "r²SCAN single point with force-theorem magnetic anisotropy, continued from the converged state, 2 runs (12 atoms, 242 k-points, spin-polarised): 2.7 min and 5.3 min (1,936-point k-mesh for the non-self-consistent bands) on 4 vCPUs (Intel Xeon).", "Together these used 34 vCPU-minutes."]}}